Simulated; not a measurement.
{"formula": "TiO2", "space_group": "P4_2/mnm", "property": "a dopant's or impurity's charge states, levels and formation energy", "of": {"defect": "Cl on O's site"}, "series": ["Guests on O's site in TiO2 (P4_2/mnm)", "Cl on O's site in different crystals"], "results": {"r²SCAN": {"method": {"name": "r²SCAN supercell at one k-point, searched from several starting structures in PBEsol, corrected for its size, and set against HSE06's band edges, with the energies of the states that are stable or nearly so from a larger supercell of 192 atoms", "program": "VASP 6.6.1 for the supercells and the alignment of the band edges, and our DFT code for the host's permittivities, gap in HSE06 and competing phases, with our own scripts for the search, the relaxations and the size correction", "known_error": "As it's run here, 16 levels of single donors were 0.12 eV from measured ones on average, or 39% of their mean depth. It gave no value for 4 more, which may be the harder ones. The tests of the method as it's run here weren't blind: the calculation, and our rules for which values count, were refined after results on those cases had been seen, though nothing was fitted to them. With earlier builds and no larger supercell, a blind test missed our pass mark on 20 donors, whose depths were 0.15 eV from measured ones on average (75% of the mean depth). Formation energies were checked only for 8 interstitial 3d metals in Si, and were 0.43 eV (16%) from measured ones on average, and mostly too low.", "formation_energies": "They are VASP's, all lowered by 0.27 eV, which is our DFT code's difference from it on single points at a charge of +1, each with its own elements. That is because VASP's PAW files here are lighter."}, "values": {"host_band_gap_in_HSE06_eV": 3.38, "stable_charges": [1, 0], "further_charges_may_be_stable": true, "transition_levels": [{"charges": "+1/0", "rests_on": "the carrier's orbital in the distorted cell without it, which avoids self-interaction", "above_valence_band_eV": 3.29, "below_conduction_band_eV": 0.09, "kind": "electron localised at the defect"}], "formation_energy_with_fermi_level_at_valence_band_top_eV": {"+1": -1.18, "0": 2.11}, "formation_energy_with_fermi_level_in_mid_gap_eV": 0.51, "growth_for_these_energies": {"favours_the_defect": "most", "chemical_potentials_from_elements_at_0_K_eV": {"Cl": -1.72, "O": -3.71}, "in_equilibrium_with": ["solid TiCl₃ from the Materials Project", "solid Ti₉O₁₇ from the Materials Project"]}, "unpaired_electrons": {"+1": 0, "0": 1}}, "bader_charges": {"method": "Bader's partition of r²SCAN's density in our DFT code, on VASP's structures and spins, in units of e. They are usually much smaller than formal charges.", "by_the_cell's_charge": {"+1": {"guest": -0.59, "atom_that_it_replaces": -1.19, "nearest_neighbours": [{"element": "Ti", "count": 3, "mean_charge": 2.32, "in_the_perfect_crystal": 2.38}, {"element": "O", "count": 5, "mean_charge": -1.18, "in_the_perfect_crystal": -1.19}]}}}, "second_code": {"method": "Our DFT code repeated the stable states in r²SCAN as single points on VASP's structures and spins, with its own PAW files and its own energies of the elements. It then searched each for a lower electronic state, with the spin free and the atoms held. The structures, the band edges, any change in a larger supercell and any hydrogen-like estimate are taken from the first calculation, so those aren't checked. For a localised carrier only the closed shell at its structure was repeated, since its energy is taken from that.", "levels_above_valence_band": {"(+1/0)": {"VASP_eV": 3.29, "dft_eV": 3.31, "difference_as_percent_of_the_gap": 0.6}}, "formation_energy_from_the_elements_in_mid_gap": {"VASP_eV": 2.77, "dft_eV": 2.5, "difference_as_percent": -9.9}, "search_by_charge": {"+1": "It found no state more than 0.05 eV lower."}}}, "HSE06": {"method": {"name": "HSE06 supercell at one k-point, with the atoms relaxed from where r²SCAN left them after a search in PBEsol, and corrected for its size, with r²SCAN's changes of energy in a larger supercell of 192 atoms", "program": "Our DFT code, after the semilocal runs in VASP 6.6.1, with our own scripts for the search, the relaxations and the size correction", "known_error": "As it's run here, 19 levels of single donors were 0.10 eV from measured ones on average, or 32% of their mean depth. It gave no value for 1 more, which may be the harder ones. The tests of the method as it's run here weren't blind: the calculation, and our rules for which values count, were refined after results on those cases had been seen, though nothing was fitted to them. With an earlier build of VASP, no larger supercell and the atoms held, a blind test missed our pass mark on 20 donors, whose depths were 0.13 eV from measured ones on average (59% of the mean depth)."}, "values": {"host_band_gap_eV": 3.42, "stable_charges": [1, 0], "further_charges_may_be_stable": true, "transition_levels": [{"charges": "+1/0", "above_valence_band_eV": 3.21, "below_conduction_band_eV": 0.2}], "capture_of_a_carrier": {"charge_before": 0, "captures": "hole", "zero_phonon_line_eV": 3.21, "relaxation_energy_eV": 0.93, "mean_phonon_energy_meV": 80, "huang_rhys_factor": 11.6, "classical_barrier_to_nonradiative_capture_eV": 1.41, "emission_peak_if_radiative_eV": 2.29, "emission_width_at_300_K_eV": 0.67}}}, "DD-RSH-CAM": {"method": {"name": "DD-RSH-CAM supercell at one k-point, with the atoms relaxed from where r²SCAN left them after a search in PBEsol, and corrected for its size, with r²SCAN's changes of energy in a larger supercell of 192 atoms", "program": "Our DFT code, after the semilocal runs in VASP 6.6.1, with our own scripts for the search, the relaxations and the size correction", "known_error": "As it's run here, 20 levels of single donors were 0.15 eV from measured ones on average, or 50% of their mean depth, and mostly too deep. The tests of the method as it's run here weren't blind: the calculation, and our rules for which values count, were refined after results on those cases had been seen, though nothing was fitted to them. With an earlier build of VASP, no larger supercell and the atoms held, a blind test missed our pass mark on 17 donors, whose depths were 0.19 eV from measured ones on average (79% of the mean depth)."}, "values": {"host_band_gap_eV": 4.12, "stable_charges": [1, 0], "further_charges_may_be_stable": true, "transition_levels": [{"charges": "+1/0", "above_valence_band_eV": 3.41, "below_conduction_band_eV": 0.71}], "capture_of_a_carrier": {"charge_before": 0, "captures": "hole", "zero_phonon_line_eV": 3.41, "relaxation_energy_eV": 1.05, "mean_phonon_energy_meV": 80, "huang_rhys_factor": 13.1, "classical_barrier_to_nonradiative_capture_eV": 1.32, "emission_peak_if_radiative_eV": 2.35, "emission_width_at_300_K_eV": 0.71}}}}, "agreement": "The functionals r²SCAN, HSE06 and DD-RSH-CAM agree that this defect can turn positive (a donor level), and that it is stable at a charge of +1 and 0. A level counts here however deep it is, and needn't dope the crystal. Further charges may be stable in each. The one level that can be compared is (+1/0): r²SCAN, HSE06 and DD-RSH-CAM put it 97%, 94% and 83% of the way up their gaps, and differ by 14% of the gap. These results aren't independent: the hybrids start from r²SCAN's structures and spins, or from each other's, and try no other charge, and r²SCAN takes HSE06's band edges.", "formation_energy_from_the_elements_in_mid_gap": {"about": "The guest comes from its element at 0 K, and any atom that it replaces returns to its own, so no compound limits their chemical potentials. The Fermi level is in the middle of HSE06's gap, and each method has its own lowest charge there. The elements have r²SCAN's structures and magnetic orders in each method, but for weak moments and moves worth under 0.05 eV, and any change that r²SCAN found in a larger supercell is added in each. Unless it's noted otherwise, the r²SCAN and rev-vdW-DF2 values are VASP's, shifted by our DFT code's difference from it on single points in r²SCAN. The HSE06 value comes from the same code and supercells as its levels, with no dispersion forces. The rev-vdW-DF2 value comes from single points in VASP on r²SCAN's structures and spins, at each charge within 0.5 eV of the lowest in r²SCAN. HSE06's and rev-vdW-DF2's formation energies haven't been checked against measurements. The shift of VASP's values is 0.27 eV downwards.", "r²SCAN": {"program": "VASP, shifted towards our DFT code", "charge": 1, "energy_eV": 2.5}, "HSE06": {"program": "our DFT code", "charge": 1, "energy_eV": 2.26, "by_charge_with_fermi_level_at_valence_band_top_eV": {"+1": 0.55, "0": 3.77}}, "rev-vdW-DF2": {"program": "VASP, shifted towards our DFT code", "charge": 1, "energy_eV": 2.43}, "agreement": {"on_the_sign": "they agree", "spread_eV": 0.24, "spread_as_percent_of_the_mean_size": 10}}, "explaining_quantities": {"about": "These are for the first supercell, and the charges that came out stable, except those whose energy is only an estimate. Each functional relaxes from the last one's structure, and stops once it's predicted to gain under 8 meV more (16 in r²SCAN, after its first step), so distances may be a few hundredths of an Å off its own minimum, or still the last one's. One k-point can split bonds that should be equal, by as much as 6% for a soft centre in a narrow gap, and so a splitting of that size doesn't show a real distortion. A guest's move off its site may be false too. Orbitals are Kohn–Sham ones at the supercell's one k-point, which misses the band edges, and count from that functional's own valence-band top with no correction for the cell's charge, so they aren't transition levels. The nearest atoms needn't all be bonded.", "host_band_edges_on_r²SCAN's_structure_with_the_mean_potentials_aligned": {"r²SCAN": {"valence_band_top_eV": 0.0, "conduction_band_bottom_eV": 2.19}, "HSE06": {"valence_band_top_eV": -0.63, "conduction_band_bottom_eV": 2.75}}, "r²SCAN": {"moments_and_shares": "within VASP's atomic spheres", "nearest_atoms_of_the_replaced_atom_Å": {"Ti": [1.95, 1.95, 1.98]}, "by_charge": {"+1": {"nearest_atoms_Å": {"Ti": [2.3, 2.31, 2.32], "O": [2.68, 2.73, 2.73, 2.77, 2.78, 2.86]}, "guest_off_its_site_Å": 0.19, "largest_move_of_a_host_atom_Å": 0.4, "the_cell's_moment_μB": 0, "highest_filled_orbital": {"eV": -0.16, "percent_on_the_guest": 3}, "lowest_empty_orbital": {"eV": 2.39, "percent_on_the_guest": 0}}, "0": {"nearest_atoms_Å": {"Ti": [2.29, 2.31, 2.32], "O": [2.67, 2.74, 2.76, 2.79, 2.79, 2.84, 2.86]}, "guest_off_its_site_Å": 0.15, "largest_move_of_a_host_atom_Å": 0.39, "percent_of_the_trapped_carrier_on_the_guest": 0}}}, "HSE06": {"moments_and_shares": "Hirshfeld's and Voronoi's, in our DFT code", "nearest_atoms_of_the_replaced_atom_Å": {"Ti": [1.94, 1.94, 1.99]}, "by_charge": {"+1": {"nearest_atoms_Å": {"Ti": [2.31, 2.33, 2.33], "O": [2.66, 2.72, 2.73, 2.77, 2.78, 2.85, 2.88]}, "guest_off_its_site_Å": 0.2, "largest_move_of_a_host_atom_Å": 0.42, "the_cell's_moment_μB": 0, "highest_filled_orbital": {"eV": -0.17, "percent_on_the_guest": 4}, "lowest_empty_orbital": {"eV": 3.63, "percent_on_the_guest": 0}}, "0": {"nearest_atoms_Å": {"Ti": [2.3, 2.33, 2.34], "O": [2.66, 2.73, 2.75, 2.79, 2.8, 2.84, 2.84]}, "guest_off_its_site_Å": 0.15, "largest_move_of_a_host_atom_Å": 0.4, "the_cell's_moment_μB": 1, "moment_on_the_guest_μB": 0.0, "highest_filled_orbital": {"eV": 2.24, "percent_on_the_guest": 0}, "lowest_empty_orbital": {"eV": 3.59, "percent_on_the_guest": 0}}}}, "DD-RSH-CAM": {"moments_and_shares": "Hirshfeld's and Voronoi's, in our DFT code", "nearest_atoms_of_the_replaced_atom_Å": {"Ti": [1.94, 1.94, 1.99]}, "by_charge": {"+1": {"nearest_atoms_Å": {"Ti": [2.31, 2.33, 2.33], "O": [2.67, 2.72, 2.72, 2.78, 2.79, 2.84, 2.86]}, "guest_off_its_site_Å": 0.2, "largest_move_of_a_host_atom_Å": 0.42, "the_cell's_moment_μB": 0, "highest_filled_orbital": {"eV": -0.17, "percent_on_the_guest": 5}, "lowest_empty_orbital": {"eV": 4.3, "percent_on_the_guest": 0}}, "0": {"nearest_atoms_Å": {"Ti": [2.31, 2.32, 2.33], "O": [2.66, 2.72, 2.76, 2.8, 2.81, 2.82, 2.85]}, "guest_off_its_site_Å": 0.15, "largest_move_of_a_host_atom_Å": 0.41, "the_cell's_moment_μB": 1, "moment_on_the_guest_μB": 0.0, "highest_filled_orbital": {"eV": 1.82, "percent_on_the_guest": 0}, "lowest_empty_orbital": {"eV": 4.28, "percent_on_the_guest": 0}}}}}, "structure": {"host": {"relaxed_in": "r²SCAN", "relaxed_by": "our DFT code", "cell": {"a": 4.596, "c": 2.953}, "sites": [["Ti", "2a", 0, 0, 0], ["O", "4f", 0.3046, 0.3046, 0]], "starting_structure": "a measured one from the Crystallography Open Database"}, "defect_in_r²SCAN": {"supercell_vectors_Å": [[9.193, 0.0, -2.953], [0.0, 4.596, -8.859], [4.596, 9.193, 0.0]], "the_16_nearest_atoms_from_the_guest_by_charge_Å": {"+1": [["Ti", -1.82, -1.4, 0.01], ["Ti", 0.97, 1.34, 1.62], ["Ti", 0.99, 1.35, -1.61], ["O", 1.76, 2.01, 0.01], ["O", -0.65, -2.2, -1.48], ["O", -0.65, -2.19, 1.49], ["O", 2.31, -0.24, -1.5], ["O", 2.31, -0.24, 1.52], ["O", -2.43, -0.38, -1.47], ["O", -2.43, -0.38, 1.49], ["O", -0.03, 0.22, -2.93], ["O", -0.03, 0.21, 2.94], ["O", -0.52, 2.5, -1.48], ["O", -0.53, 2.5, 1.5], ["O", 1.71, -2.56, 0.0], ["Ti", 3.15, -1.13, 0.02]], "0": [["Ti", -1.73, -1.5, -0.07], ["Ti", 1.01, 1.31, 1.61], ["Ti", 1.02, 1.31, -1.63], ["O", 1.79, 1.98, 0.0], ["O", -0.56, -2.24, -1.48], ["O", -0.6, -2.24, 1.49], ["O", 2.33, -0.27, 1.5], ["O", 2.32, -0.28, -1.51], ["O", -2.4, -0.35, -1.48], ["O", -2.41, -0.41, 1.48], ["O", -0.49, 2.47, 1.49], ["O", 0.0, 0.17, 2.92], ["O", -0.5, 2.47, -1.5], ["O", 0.01, 0.19, -2.94], ["O", 1.75, -2.6, -0.01], ["Ti", 3.18, -1.16, 0.01]]}}}, "notes": {"on all the methods": ["Charges from +1 to −1 were calculated, in a supercell of 78 atoms whose images lie 9.7 Å apart. There, at one mean-value k-point, away from Γ, VASP relaxed 15 defect structures with PBEsol, and then, with r²SCAN, the best at each charge that the defect held. A relaxation stops, often at its first step in the second functional, once it is predicted to gain under 4 meV more in the first or 8 meV in the second (16 after its first step), and that gain is counted. One that runs out of steps may have up to 50 meV left. The size correction (after Kumagai and Oba) uses a static permittivity of over 200. Of the structures in PBEsol, 4 began from random distortions, at a charge of +1. Where PBEsol left other forms near the best there, the lowest few were relaxed in r²SCAN too. That stage found no clearly lower state that is counted.", "At a charge of −1 the extra electrons spread widely from each of the search's usual starting structures that settled in PBEsol, whose conduction band lies too low. So four distorted starting structures were relaxed again at a k-point where that band lies 0.09 eV higher. None gave a settled structure with those electrons localised in the gap. A DX centre isn't ruled out.", "Only the nearest neighbours are listed, so longer bonds may be left out.", "Every value leaves out spin–orbit coupling, which in r²SCAN hardly changes the host's gap.", "The host was relaxed with its symmetry kept. On a coarser k-mesh that both codes took, VASP's gap with the supercell's PAW files differs from our DFT code's in HSE06 by −0.077 eV (−2.3%), and in DD-RSH-CAM by −0.083 eV (−2.1%). The conduction-band bottom is set by our DFT code's gap, so depths below it from VASP's cells would change by as much against VASP's own.", "DD-RSH-CAM's share of exact exchange comes from the electronic permittivity in r²SCAN, and wasn't made self-consistent. Fitted to the screening in the random-phase approximation on r²SCAN's bands, its inverse range is 1.44 Å⁻¹.", "The search can still miss a lower structure. In 91 settled defects of a random sample, twelve further random starting structures at each charge that they held lowered the least energy at some Fermi level by over 0.1 eV in 11, in r²SCAN's first supercell. The median of those falls was 0.4 eV (17% of the gap), and the largest 1.9 eV. Counting unstable charges too, 27 of 424 states fell by over 0.1 eV. This record's values include no such further random structures.", "To scale any error here, 0.1 eV is 3% of this crystal's gap in HSE06. The tests and other runs of ours that the methods' notes cite mostly used earlier builds of the programs."], "on r²SCAN": ["Aligned by the mean electrostatic potential, HSE06's valence-band top lies 0.63 eV below r²SCAN's, and its conduction-band bottom 0.56 eV above r²SCAN's, whose gap is 2.19 eV with the supercell's settings. Unless it is said below, a deep level stays put while those edges move, so its depth changes by that edge's shift.", "With r²SCAN, VASP also relaxed the states that are stable or nearly so in a larger supercell, of 192 atoms whose images lie 13.0 Å apart, and corrected them likewise. That changed their energies by +0.04 eV at +1 and +0.01 eV at 0 with the electron trapped. The results include those changes, while the structures are the first cell's. Any other charge takes the change of the nearest one that was repeated without a trapped carrier. Counting from the valence-band top, the first cell alone gave (+1/0) at 3.32 eV.", "At the level (+1/0) the electron is localised on a pair of Ti that were 2.97 Å apart. Its energy is taken from the orbital that it fills, in the distorted cell with that orbital empty, since r²SCAN would spread it out, and moves with the conduction-band bottom from r²SCAN to HSE06. It isn't known whether the defect can turn negative, since no starting structure put a second electron into the first one's distortion.", "At a charge of +1, it has 3 Ti at 2.31 Å and 5 O at 2.68 to 2.78 Å, where O had 3 Ti at 1.95 to 1.98 Å and 5 O at 2.54 to 2.78 Å. At a charge of 0 the defect has the localised electron. It is shared by two Ti, which close from 2.97 to 2.85 Å and hold 37% and 33% of its orbital.", "These further numbers aren't settled. The distortion that traps the electron costs 0.57 eV, so that its light would peak at 2.72 eV.", "Cl₂ and O₂ are taken as no richer than at 1000 K and 1 bar, and all else is at 0 K. With the Fermi level less than 1.18 eV above the valence-band top its energy is below zero, so it would form until it had pushed the Fermi level back.", "The supercell's shape and volume were held, and the strain around this Cl reaches its images, so the formation energies may be too high or too low.", "In such a compound of Ti, HSE06's gap may be too wide as well as too narrow, and the levels' depths err with it. The edges' error also passes into the formation energies of charged states, and of those with a shallow or localised carrier.", "The chemical potentials rest on energies at 0 K in r²SCAN, by our DFT code, of the elements, the host and any competing phases, each relaxed within its symmetry and searched for lower magnetic states in small cells. Those phases were picked from lists of known and predicted crystals by earlier calculations and learned potentials' estimates, so one may have been missed. Unmeasured cells that seem to be only the host with a little of the guest weren't counted."], "on HSE06": ["Our DFT code then relaxed the perfect cell and two of the defect's structures in HSE06, on the same lattice. The perfect cell's atoms moved by up to 0.02 Å, which gained 0.06 eV, and the defect's structures were given the same moves beforehand. The valence-band top and the gap of 3.42 eV are HSE06's by our DFT code for the crystal's own cell, whose atoms were relaxed likewise, but on a k-mesh and with its symmetry kept. That widened the gap by 0.04 eV.", "At each structure's end our DFT code searched for a lower electronic state, with the net spin free. The atoms were held in that search, so it can miss a state that is lower only once they have moved. For the states that count it found none more than 0.03 eV lower.", "With r²SCAN, VASP also relaxed the states that are stable or nearly so in a larger supercell, of 192 atoms whose images lie 13.0 Å apart, and corrected them likewise. That changed their energies by +0.04 eV at +1 and +0.01 eV at 0. HSE06 wasn't run in that cell, and its energies at those charges are given the same changes. Any other charge takes the change of the nearest one that was repeated without a trapped carrier. Where its own electron is spread and not trapped, that state takes the change of the one without it.", "As the Fermi level rises through the gap, the defect's charge goes from +1 to 0. (+1/0) lies 3.21 eV above the valence-band top and 0.20 eV below the conduction-band bottom. No negative state was found to be stable in the gap (but no starting structure put a second electron into the first one's distortion).", "Counting from the valence-band top, the study from r²SCAN's energies, in HSE06's gap of 3.38 eV on r²SCAN's structure, has (+1/0) at 3.29 eV. That study's energy at a charge of 0 isn't plain r²SCAN's, whose self-interaction tends to spread a carrier. The trapped electron's energy is taken from its orbital, as calculated in the same structure without that carrier.", "At a charge of +1, it has 3 Ti at 2.33 Å and 5 O at 2.66 to 2.78 Å, where O had 3 Ti at 1.94 to 1.99 Å and 5 O at 2.52 to 2.78 Å. At a charge of 0, with one unpaired electron and 73% of the atoms' spin on one Ti, it has 3 Ti at 2.30 to 2.34 Å and 5 O at 2.66 to 2.80 Å, where O had 3 Ti at 1.94 to 1.99 Å and 5 O at 2.52 to 2.78 Å.", "The defect's own relaxation in HSE06 gained 0.08 eV at +1 and 0.18 eV at 0.", "At a charge of 0 the defect can capture a hole from the valence-band top, which frees 3.21 eV. The atoms then move, by 1.8 amu^½ Å in mass-weighted distance, and give 0.93 eV to phonons, so the emission peaks at 2.29 eV. Of that relaxation, 0.22 eV is the correction for the cell's size, mostly for the ions' polarisation beyond it. The motion and its forces are only those within the cell. By the forces that set off that motion, the phonons' mean energy is 80 meV, and so the Huang–Rhys factor is 12. That makes the band 0.64 eV wide at half its height in the cold, and 0.67 eV at 300 K. The two states' parabolas cross 1.4 eV up, which is the classical barrier to capture without light. Any error in HSE06's gap passes into these energies. Stiff modes rule the phonons' mean energy, so the Huang–Rhys factor is a lower bound. This hybrid's light, as it's calculated here, wasn't checked against measurement.", "In such a compound of Ti, HSE06's gap may be too wide as well as too narrow, and the levels' depths err with it."], "on DD-RSH-CAM": ["Our DFT code then relaxed the perfect cell and two of the defect's structures in DD-RSH-CAM, on the same lattice. The perfect cell's atoms moved by up to 0.02 Å, which gained 0.12 eV, and the defect's structures were given the same moves beforehand. The valence-band top and the gap of 4.12 eV are DD-RSH-CAM's by our DFT code for the crystal's own cell, whose atoms were relaxed likewise, but on a k-mesh and with its symmetry kept. That widened the gap by 0.07 eV. DD-RSH-CAM's share of exact exchange falls from 100% at short range to 14% at long range, which is the inverse of the crystal's electronic permittivity, and is half way between at 0.3 Å. Where a band edge is made of d levels whose shell isn't full, DD-RSH-CAM's gap can be far too wide: by 1 to 3 eV in the monoxides from MnO to NiO (Liu et al., 2020, J. Phys.: Condens. Matter 32, 015502). In our tests it is 0.7 eV too wide in TiO₂, whose shell is empty, and in LiCoO₂, whose cobalt has no moment, it is 6.5 eV where HSE06 gives 4.2.", "At each structure's end our DFT code searched for a lower electronic state, with the net spin free. The atoms were held in that search, so it can miss a state that is lower only once they have moved. For the states that count it found none more than 0.03 eV lower.", "With r²SCAN, VASP also relaxed the states that are stable or nearly so in a larger supercell, of 192 atoms whose images lie 13.0 Å apart, and corrected them likewise. That changed their energies by +0.04 eV at +1 and +0.01 eV at 0. DD-RSH-CAM wasn't run in that cell, and its energies at those charges are given the same changes. Any other charge takes the change of the nearest one that was repeated without a trapped carrier. Where its own electron is spread and not trapped, that state takes the change of the one without it.", "As the Fermi level rises through the gap, the defect's charge goes from +1 to 0. (+1/0) lies 3.41 eV above the valence-band top and 0.71 eV below the conduction-band bottom. No negative state was found to be stable in the gap (but no starting structure put a second electron into the first one's distortion).", "Counting from the valence-band top, the study from r²SCAN's energies, in HSE06's gap of 3.4 eV, has (+1/0) at 3.29 eV. That puts (+1/0) 0.09 eV below HSE06's conduction-band bottom. That study's energy at a charge of 0 isn't plain r²SCAN's, whose self-interaction tends to spread a carrier. The trapped electron's energy is taken from its orbital, as calculated in the same structure without that carrier.", "At a charge of +1, it has 3 Ti at 2.31 to 2.33 Å and 5 O at 2.67 to 2.79 Å, where O had 3 Ti at 1.94 to 2.00 Å and 5 O at 2.51 to 2.78 Å. At a charge of 0, with one unpaired electron and 83% of the atoms' spin on one Ti, it has 3 Ti at 2.32 Å and 5 O at 2.66 to 2.81 Å, where O had 3 Ti at 1.94 to 2.00 Å and 5 O at 2.51 to 2.78 Å.", "The defect's own relaxation in DD-RSH-CAM gained 0.06 eV at +1 and 0.37 eV at 0.", "At a charge of 0 the defect can capture a hole from the valence-band top, which frees 3.41 eV. The atoms then move, by 1.5 amu^½ Å in mass-weighted distance, and give 1.05 eV to phonons, so the emission peaks at 2.35 eV. Of that relaxation, 0.22 eV is the correction for the cell's size, mostly for the ions' polarisation beyond it. The motion and its forces are only those within the cell. By the forces that set off that motion, the phonons' mean energy is 80 meV, and so the Huang–Rhys factor is 13. That makes the band 0.68 eV wide at half its height in the cold, and 0.71 eV at 300 K. The two states' parabolas cross 1.3 eV up, which is the classical barrier to capture without light. Any error in DD-RSH-CAM's gap passes into these energies. Stiff modes rule the phonons' mean energy, so the Huang–Rhys factor is a lower bound. This hybrid's light, as it's calculated here, wasn't checked against measurement."]}, "run_times": ["HSE06 single point, with a search for lower states, in our DFT code (78 atoms): 280 s on 8 vCPUs (AMD EPYC).", "HSE06 relaxation, with a search for lower states, in our DFT code (78 atoms): 139 s on 8 vCPUs (AMD EPYC).", "HSE06 band edges of the host in our DFT code (6 atoms): 11 s on 16 vCPUs (AMD EPYC).", "HSE06 relaxation of the host's own cell in our DFT code (6 atoms): 34 s on 8 vCPUs (Intel Xeon).", "HSE06 band edges of the host in our DFT code (6 atoms): 11 s on 8 vCPUs (AMD EPYC).", "HSE06 relaxation, with a search for lower states, in our DFT code, 2 runs (78 atoms): 19 to 43 s each on one H200.", "DD-RSH-CAM single point, with a search for lower states, in our DFT code (78 atoms): 417 s on 8 vCPUs (AMD EPYC).", "DD-RSH-CAM relaxation, with a search for lower states, in our DFT code (78 atoms): 310 s on 8 vCPUs (AMD EPYC).", "DD-RSH-CAM band edges of the host in our DFT code (6 atoms): 13 s on 16 vCPUs (AMD EPYC).", "DD-RSH-CAM relaxation of the host's own cell in our DFT code (6 atoms): 21 s on 8 vCPUs (AMD EPYC).", "DD-RSH-CAM band edges of the host in our DFT code (6 atoms): 43 s on 8 vCPUs (Intel Xeon).", "DD-RSH-CAM relaxation, with a search for lower states, in our DFT code, 2 runs (78 atoms): 41 to 74 s each on one H200.", "HSE06 single point, with a search for lower states, in our DFT code (78 atoms): 9 s on one H200.", "DD-RSH-CAM single point, with a search for lower states, in our DFT code (78 atoms): 18 s on one H200.", "HSE06 single point of a reference in our DFT code, 2 runs (2 atoms): 6 to 10 s each on 8 vCPUs (AMD EPYC).", "r²SCAN single point, with a search for lower states, in our DFT code, 3 runs (78 atoms): 48 to 155 s each on 8 vCPUs (AMD EPYC, Intel Xeon).", "r²SCAN single point of a reference in our DFT code, 2 runs (2 atoms): 4 to 9 s each on 8 vCPUs (AMD EPYC)."]}